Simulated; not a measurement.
{"formula": "Y2CrPt4Ge3", "space_group": "P-4m2", "property": "Bader charges", "method": {"name": "r²SCAN, with Bader's analysis of the density", "program": "our DFT code", "known_error": "In our tests on over 100 crystals, our DFT code's and VASP's mean charges of an element differed by 0.01 e in the median, and by about 0.3 e at most, in perchlorates, where our DFT code's match a calculation with all the electrons."}, "notes": ["Sites are numbered by element in the order of the structure's list, and are given only where an element's atoms differ by 0.05 e or more.", "A Bader charge is not an oxidation state: in a salt it's usually smaller, and in an alloy it also counts how the atoms share the space.", "Our own script averages the atoms' charges, and gives any maximum of the density on a bond between two like atoms of a non-metal or metalloid to those atoms.", "Electrons between the atoms, as in an electride, count as an atom's unless the density has a maximum there.", "The values leave out spin–orbit coupling.", "The remaining notes are on the crystal's structure and ground state.", "r²SCAN puts the magnetic metals Cr, Fe and Co too low in energy beside many of their compounds, so one that has been made can seem unstable, most of all where that element is among its competing phases.", "r²SCAN can give a metal moments that are too large, or that the real one lacks, and can choose the wrong order."], "structure": {"cell": {"a": 4.181, "c": 10.494}, "sites": [["Y", "2g", 0, 0.5, 0.2536], ["Cr", "1a", 0, 0, 0], ["Pt", "1c", 0.5, 0.5, 0.5], ["Pt", "1d", 0, 0, 0.5], ["Pt", "2g", 0, 0.5, 0.8629], ["Ge", "1b", 0.5, 0.5, 0], ["Ge", "2g", 0, 0.5, 0.635]], "relaxed_in": "r²SCAN", "starting_structure": "a calculated one from the Alexandria database"}, "values": {"mean_charges_e": {"Y": 1.84, "Cr": 0.86, "Pt": -1.29, "Ge": 0.21}, "charges_of_unlike_sites_e": {"Pt1": -0.93, "Pt2": -0.91, "Pt3": -1.67, "Ge1": 0.12, "Ge2": 0.25}, "mean_basin_volumes_Å3": {"Y": 15.4, "Cr": 12.0, "Pt": 23.5, "Ge": 15.6}}, "ground_state": {"method": "r²SCAN", "program": "our DFT code", "energy_above_hull_meV_per_atom": 57, "magnetic_order": "antiferromagnetic"}, "run_times": {"this_property": ["Our DFT code, r²SCAN single point with Bader charges (20 atoms, 243 k-points, spin-polarised): 52 s on 16 vCPUs (AMD EPYC)."]}}